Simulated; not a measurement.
{"formula": "NiIr2F8", "space_group": "C2/m", "property": "band gap", "method": {"name": "HSE06, without phonons or spin–orbit coupling", "program": "The DFT code (and the DFT code for the ground state's spin–orbit coupling)", "known_error": "In our tests on 44 magnetic insulators of 3d metals, HSE06 missed the measured gap, mostly an edge of absorption, by 0.7 eV on average, and was usually too wide."}, "notes": ["Whether the gap is direct is judged in the zone of the magnetic cell, which is twice as large as the crystal's primitive cell and folds its bands.", "HSE06 can hold up moments and open a false gap in a compound that is really a metal, as many with one d electron or a mixed valence are.", "HSE06 with spin–orbit coupling isn't set up here for magnets.", "Spin–orbit coupling, which is left out, may change this gap.", "An atomic sphere holds only a third to three quarters of a 4d or 5d ion's spin.", "The remaining notes are on the crystal's structure and ground state.", "The magnetic orders were compared without spin–orbit coupling, which is strong on Ir, and can change which is lowest.", "r²SCAN+U can choose the wrong magnetic order, or give one to a crystal that really has none."], "structure": {"cell": {"a": 9.468, "b": 7.189, "c": 3.975, "beta": 107.47}, "sites": [["Ni", "2a", 0, 0, 0], ["Ir", "4i", 0.3698, 0, 0.868], ["F", "4i", 0.137, 0, 0.6948], ["F", "4i", 0.3573, 0, 0.3629], ["F", "8j", 0.1377, 0.2296, 0.1687]], "relaxed_in": "r²SCAN+U (U = 2.4 eV on Ni)", "starting_structure": "a calculated one from the Alexandria database"}, "values": {"band_gap_eV": 1.59, "gap_type": "indirect", "least_direct_gap_eV": 1.73, "band_gap_with_spin_orbit_eV": null, "sizes_of_the_largest_moments_within_atomic_spheres_μB": {"Ni": 1.77, "Ir": 0.6}}, "ground_state": {"method": "r²SCAN+U", "program": "The DFT code, and the DFT code for spin–orbit coupling, in r²SCAN's locally collinear form", "energy_above_hull_meV_per_atom": 181, "band_gap_eV": 0.31, "band_gap_with_spin_orbit_eV": 0.39, "magnetic_order": "antiferromagnetic"}, "notes_on_the_results": {"notes": ["The remaining notes are on the crystal's structure and ground state.", "Against the structure on which the magnetic orders were first compared, the lowest one's relaxation shifts atoms by up to 0.04 Å.", "That build's U acts on slightly different orbitals, and its runs started from the ground state's moments, but not from its filling of the orbitals. The two runs' gaps are 0.40 eV with the coupling and 0.32 eV without it, and the gap that is given adds that change to the ground state's own.", "With spin–orbit coupling, Ir's spin density can point many ways within each atom, and r²SCAN has no unique form for that. The run with it takes the locally collinear form, which follows the spin's direction at each point. The gap and Ir's spin can depend strongly on that choice, and on the code. The projected form, which is the DFT code's default and takes only the spin along one axis, tends to give narrower gaps, and the multicollinear form wider ones. None is known to be the most accurate."]}, "run_times": {"this_property": ["HSE06 single point with band energies (22 atoms, 36 k-points, bands at 8 k-points, spin-polarised): 91 s on 16 vCPUs (AMD EPYC)."]}}